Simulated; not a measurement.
{"formula": "SrCaAg", "space_group": "Pnma", "property": "electric field gradients and quadrupole couplings", "method": {"name": "r²SCAN", "program": "dft", "known_error": "In our tests on 74 crystals, 83 quadrupole couplings of various elements lay typically 10% from the measured ones, and within 25% four times in five, though small ones can be far off."}, "notes": ["The gradients are for atoms at rest. Vzz is the tensor's principal value of largest size. A coupling is the size of eQVzz/h, for the isotope's tabulated quadrupole moment Q (Stone, IAEA, INDC(NDS)-0833, 2021)."], "caution": "Some of these results are doubtful; see the notes after them.", "values": {"sites": {"Sr": {"Vzz_1e21_V_per_m2": 2.25, "asymmetry": 0.01, "isotope": "87Sr", "quadrupole_coupling_size_MHz": 16.6, "highest_NQR_line_MHz": 2.77}, "Ca": {"Vzz_1e21_V_per_m2": 0.76, "asymmetry": 0.43, "Vzz_axis": "along a (towards a neighbouring Ag)", "isotope": "43Ca", "quadrupole_coupling_size_MHz": 0.751, "highest_NQR_line_MHz": 0.158}, "Ag": {"Vzz_1e21_V_per_m2": -2.45, "asymmetry": 0.71}}}, "structure": {"cell": {"a": 8.467, "b": 4.805, "c": 10.013}, "sites": [["Sr", "4c", 0.0258, 0.25, 0.1727], ["Ca", "4c", 0.1438, 0.25, 0.5639], ["Ag", "4c", 0.2693, 0.25, 0.8727]], "relaxed_in": "r²SCAN", "starting_structure": "a guess, made by putting other elements into another crystal's structure, and relaxing or resizing it with learned potentials"}, "ground_state": {"method": "r²SCAN", "program": "dft", "energy_above_hull_meV_per_atom": 8, "magnetic_order": "none"}, "notes_on_the_results": {"notes": ["At Sr and Ag, a coarser mesh of k-points may change the gradient by up to a quarter, or by 0.04 × 10²¹ V/m² where it is small."]}, "run_times": {"this_property": ["r²SCAN single point with electric field gradients, 2 runs (12 atoms): 10 s (250 k-points) and 27 s (480 k-points) on 16 vCPUs."]}}